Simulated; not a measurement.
{"formula": "Y2Zn17", "space_group": "R-3m", "property": "phonon-limited electrical resistivity", "method": {"name": "Harmonic phonons and their coupling to the electrons by linear response in r²SCAN, without spin–orbit coupling, and then the Boltzmann equation, whose result our own script scales to the converged plasma energy", "program": "dft", "known_error": "In our tests it gave 0.35 to 1.6 times the measured resistivities of 37 compounds, and typically 0.85 times."}, "notes": ["The mesh of phonons stands for a supercell 11 Å wide. The electrons' smearing of 0.4 eV, with which the phonons were calculated, can hide a weak charge-density wave. For the sums over the Fermi surface, the phonons and their coupling were interpolated onto a much denser mesh.", "The resistivity that is given without an axis is the inverse of the conductivity's mean over directions, the mean free path is a mean too, and the plasma energy a root mean square.", "In our tests on 20 superconductors, λ in r²SCAN was typically 1.5 times the value inferred from experiment."], "caution": "Some of these results are doubtful; see the notes after them.", "structure": {"cell": {"a": 8.854, "c": 12.968}, "sites": [["Y", "6c", 0, 0, 0.3355], ["Zn", "6c", 0, 0, 0.0992], ["Zn", "9d", 0.5, 0, 0.5], ["Zn", "18f", 0.2955, 0, 0], ["Zn", "18h", 0.1626, 0.8374, 0.4866]], "relaxed_in": "r²SCAN", "starting_structure": "a measured one from the Crystallography Open Database"}, "values": {"resistivity_300K_microohm_cm": 17, "resistivity_by_axis_300K_microohm_cm": {"a": 17, "c": 15}, "resistivity_rise_300K_percent_per_K": 0.35, "resistivity_77K_microohm_cm": 2.9, "resistivity_of_8nm_wire_along_best_of_three_axes_300K_microohm_cm": 37, "current_weighted_mean_free_path_300K_nm": 12, "drude_lifetime_300K_fs": 15, "electronic_thermal_conductivity_by_wiedemann_franz_300K_W_per_m_K": 44, "plasma_energy_eV": 4.5, "plasma_energy_by_axis_eV": {"a": 4.4, "c": 4.6}, "root_mean_square_fermi_speed_1e6_m_per_s": 0.76, "states_of_both_spins_at_fermi_level_per_eV_per_atom": 0.2, "electron_phonon_coupling_lambda": 0.29, "transport_electron_phonon_coupling": 0.29, "phonon_energy_below_which_half_of_the_transport_coupling_lies_meV": 14, "phonon_energy_below_which_half_of_the_resistivity_at_77K_lies_meV": 13}, "ground_state": {"method": "r²SCAN", "program": "dft", "energy_above_hull_meV_per_atom": 0, "magnetic_order": "none"}, "notes_on_the_results": {"notes": ["In μΩ cm, the resistivity is 1207 times the transport coupling, λ_tr, over the square of the plasma energy in eV, times 0.97 for how fully 300 K excites the phonons, and times 0.98 for the rest: the current favours the states that scatter least, and the bands change within kT of the Fermi level. The rise with temperature and the value at 77 K are by Ziman's formula, which at 77 K lay 10 to 80% above the full Boltzmann equation in our tests.", "The wire is a square one along c, the best of three directions at right angles, whose walls scatter every electron diffusely. Wires in other directions may differ: in our two tests on cubic metals, they gave up to 7% more in NiAl, and about twice as much in ReO₃.", "The mean free path isn't scaled to the converged plasma energy, and its convergence with the mesh for the Fermi surface wasn't checked. With an eighth of the points on the mesh for the Fermi surface, the resistivity comes out within 1%, and the wire's differs by under 1%. The full mesh's density of states is within 3% of the converged one. The phonons' own mesh wasn't refined. At q = (0, 0, 1.5) and q = (0.5, 0, 0.5) in the reciprocal axes of the cell that is given, where a distortion would double the primitive cell, the phonons are merely interpolated, so an instability there could be missed."]}, "run_times": {"this_property": ["r²SCAN single point (19 atoms, 32 k-points): 9 s on 4 vCPUs (AMD EPYC).", "r²SCAN single point (19 atoms, 400 k-points): 8 s on 16 vCPUs (AMD EPYC).", "r²SCAN relaxation (19 atoms, 175 k-points, 4 steps): 8 s on 16 vCPUs (AMD EPYC).", "r²SCAN DFPT electron–phonon coupling with its ground state, Boltzmann resistivity and Eliashberg equations (19 atoms, 108 k-points, 4-point q-mesh, 2,048-point fine k- and q-mesh): 85 min on 60 vCPUs (Intel Xeon).", "Together these used 85 vCPU-hours."]}}